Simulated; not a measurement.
{"formula": "LiSmCu2P2", "space_group": "P-3m1", "property": "orbital make-up of the electronic states", "method": {"name": "r²SCAN, with Löwdin's projections of the states", "program": "our DFT code", "known_error": "In our tests on 61 crystals, our DFT code and VASP agreed within 0.05 eV on a centre and 1 point on a share nine times in ten, but another choice of orbitals often changes a share by 10 to 60% of itself, and typically moves a centre by 0.1 eV, or by 0.3 for an early metal's d and 0.7 for a metal's p."}, "notes": ["Our DFT code projects the states on free atoms' orbitals, made orthogonal by Löwdin's method, and our own script averages over energy, so counts and shares are approximate.", "A shell's centre is the mean energy of the middle 80% of its filled states, over all its element's atoms, and its marks are the means around their 10% and 90% points. Its count includes its share of the bonds, so a formally empty shell has one too.", "Energies are from the Fermi level, and states are counted down to −12 eV, or −17 for Sm 5d and P 3p. A shell may have gaps between its marks, so its centre is a mean and needn't be a level. Weight in a distant band can pull a mark far out, and the centre too.", "Densities of states are of both spins, and are converged to about 5%, except beside narrow peaks and in dips. Those at the Fermi level are averaged over about 0.1 eV, so beside a steep edge they take in its tail.", "The rest of the states lies in shells that aren't named, such as most elements' outer s, or in no orbital, as between the atoms. Most metals' empty p shells aren't projected on, so their neighbours' counts and shares take in part of that weight.", "The d shell of Sm is wide enough to take in part of the neighbours' states, so its weight in the filled states and at the Fermi level can be too high.", "The remaining notes are on the crystal's structure and ground state.", "Sm is calculated as trivalent, with its 4f electrons held in the core, so their moment and levels are left out. Its PAW file is pslibrary's, regenerated with an added f projector that was set by agreement with VASP."], "values": {"filled_shells": {"Sm 5d": {"electrons_per_atom": 2.3, "centre_eV": null, "lower_mark_eV": null, "upper_mark_eV": -1.1}, "Cu 3d": {"electrons_per_atom": 9.7, "centre_eV": -3.65, "lower_mark_eV": -4.9, "upper_mark_eV": -2.3}, "P 3p": {"electrons_per_atom": 4.2, "centre_eV": -3.9, "lower_mark_eV": -6.1, "upper_mark_eV": -1.2}}, "states_at_the_fermi_level_per_eV_per_atom": 0.063, "mean_states_per_eV_per_atom_in_ranges_from_the_fermi_level": {"−1.5 to 0 eV": 0.28, "−0.3 to 0 eV": 0.063, "0 to 0.3 eV": 0.065, "0 to 1.5 eV": 0.2}, "shares_at_the_fermi_level_percent": {"P 3p": 38, "Sm 5d": 35, "Cu 3d": 17, "the rest": 10}, "states_at_the_fermi_level_per_eV_per_atom_of_its_element": {"Sm 5d": 0.13, "Cu 3d": 0.031, "P 3p": 0.072}}, "structure": {"cell": {"a": 3.991, "c": 6.677}, "sites": [["Li", "1a", 0, 0, 0], ["Sm", "1b", 0, 0, 0.5], ["Cu", "2d", "1/3", "2/3", 0.1643], ["P", "2d", "1/3", "2/3", 0.769]], "relaxed_in": "r²SCAN", "starting_structure": "a calculated one from the Materials Project"}, "ground_state": {"method": "r²SCAN", "program": "our DFT code", "energy_above_hull_meV_per_atom": 0, "magnetic_order_without_4f_moments": "none"}, "notes_on_the_results": {"notes": ["Part of Sm 5d lies far down, among the s bands, which pull its lower mark down to −9.3 eV, and can pull its centre too, which comes out at −3.54 eV, so neither is given as a value.", "Within 1.5 eV of the Fermi level the density of states, per eV and atom and averaged over about 0.1 eV, is highest (0.56) at −1.45 eV. Within 1.5 eV of the Fermi level it is lowest (0.059) at −0.05 eV."]}, "run_times": {"this_property": ["Our DFT code, r²SCAN single point with density of states (6 atoms, 600 k-points, 3,610-point k-mesh for the density of states): 10 s on 16 vCPUs (AMD EPYC)."]}}